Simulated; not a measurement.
{"formula": "Cs2SnBr4Cl2", "space_group": "C2/m", "property": "relaxed structure and formation energy", "method": {"name": "r²SCAN+rVV10", "program": "dft"}, "notes": ["A learned potential took the relaxation's first steps, and DFT finished it. No distortion of lower symmetry was looked for, except any that an order of spins or orbitals brings, so the crystal may be unstable against one.", "The values with spin–orbit coupling rest on a further run, with no atom moved. All the others leave it out.", "The hull is built from a list of measured and predicted phases of these elements, in the same method. Most of those were relaxed by a learned potential and then loosely by DFT, which in a few left the potential's cell as it was.", "The formation energy is relative to bcc Cs, grey Sn, solid Br₂ and Cl₂ molecules.", "Our list of phases has no other structure of this formula, so none was compared.", "The gap of a halide in r²SCAN+rVV10 is typically 25 to 35% too narrow, by our tests."], "values": {"formation_energy_eV_per_atom": -1.566, "energy_above_hull_meV_per_atom": 35, "cohesive_energy_eV_per_atom": 3.07, "band_gap_eV": 2.07, "gap_is_direct": false, "least_direct_gap_eV": 2.09, "density_g_per_cm3": 4.3, "volume_Å3_per_atom": 33.25, "magnetic_order": "none", "formation_energy_with_spin_orbit_eV_per_atom": -1.562, "band_gap_with_spin_orbit_eV": 2.04, "least_direct_gap_with_spin_orbit_eV": 2.04, "dimensions_of_bonding": 3, "is_polar": false, "nearest_neighbours_Å": {"Sn–Cl": 2.47, "Sn–Br": 2.61, "Cs–Br": 3.69}, "neighbours": {"Cs": "8 Br (2 at 3.69, 4 at 3.75 and 2 at 3.84 Å) and 4 Cl (3 at 3.75 and 1 at 3.88 Å) [CsBr₈Cl₄ anticuboctahedron]", "Sn": "2 Cl at 2.47 Å and 4 Br at 2.61 Å [SnCl₂Br₄ octahedron]", "Br": "1 Sn at 2.61 Å and 4 Cs (1 at 3.69, 2 at 3.75 and 1 at 3.84 Å)", "Cl": "1 Sn at 2.47 Å and 4 Cs (3 at 3.75 and 1 at 3.88 Å)"}, "lowest_mixture_of_other_formulas": [{"formula": "Cs2SnBr6", "space_group": "Fm-3m", "share_of_atoms": 0.667, "formation_energy_eV_per_atom": -1.459, "structure_is_from": "the Materials Project"}, {"formula": "Cs2SnCl6", "space_group": "Fm-3m", "share_of_atoms": 0.333, "formation_energy_eV_per_atom": -1.883, "structure_is_from": "the Materials Project"}], "energy_above_that_mixture_meV_per_atom": 35}, "structure": {"cell": {"a": 12.848, "b": 7.478, "c": 6.229, "beta": 89.28}, "sites": [["Cs", "4i", 0.3309, 0, 0.2573], ["Sn", "2a", 0, 0, 0], ["Br", "8j", 0.0838, 0.2497, 0.2353], ["Cl", "4i", 0.1591, 0, 0.7744]], "relaxed_in": "r²SCAN+rVV10", "before_relaxation": {"source": "a calculated one from the Alexandria database", "space_group": "C2/m", "cell": {"a": 13.478, "b": 7.639, "c": 6.842, "beta": 98}, "sites": [["Cs", "4i", 0.343, 0, 0.2257], ["Sn", "2a", 0, 0, 0], ["Br", "8j", 0.0919, 0.2466, 0.2322], ["Cl", "4i", 0.1434, 0, 0.8084]]}}, "notes_on_the_results": {"notes": ["No moments survive from a start with parallel spins.", "The band gap is indirect, from a point near k = (0.69, 0, 0.22) to Γ. The least direct gap lies at Γ. Here k is in the reciprocal axes of the conventional cell."], "on_the_method": {"known_error": "On compounds with a large volume per atom in our tests, it missed measured formation enthalpies by 0.06 eV per atom and volumes by 1.7% on average. Its competing phases and elements may have used any of our builds. Put on one zero, their energies agreed within 0.13 meV per atom in nine of ten, but about one magnetic run in fifty ended in another state."}}, "run_times": {"relaxation_and_ground_state": ["The learned potential PET-MAD, first guess at the structure, which DFT may not use (9 atoms): 13 s on 4 vCPUs (AMD EPYC).", "r²SCAN+rVV10 single point, 3 runs (9 atoms): from 9 s (24 k-points) to 19 s (30 k-points, spin-polarised) on 4 vCPUs (Intel Xeon), summing to 44 s.", "r²SCAN+rVV10 relaxation (9 atoms, 30 k-points, 9 steps): 14 s on 16 vCPUs (Intel Xeon).", "r²SCAN+rVV10 relaxation (9 atoms, 30 k-points, 2 steps): 11 s on 4 vCPUs (Intel Xeon).", "r²SCAN+rVV10 single point with band energies (9 atoms, 30 k-points, bands at 78 k-points): 22 s on 16 vCPUs (Intel Xeon).", "r²SCAN+rVV10 single point with band energies (9 atoms, 30 k-points, bands at 36 k-points): 12 s on 4 vCPUs (Intel Xeon).", "r²SCAN+rVV10+SOC single point with band energies (9 atoms, 24 k-points, bands at 11 k-points): 11 s on 16 vCPUs (Intel Xeon).", "Together these used 18 vCPU-minutes."]}}